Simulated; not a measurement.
{"formula": "NiPd3Pt4", "space_group": "C2/m", "property": "orbital make-up of the electronic states", "method": {"name": "r²SCAN, with Löwdin's projections of the states", "program": "our DFT code", "known_error": "In our tests on 61 crystals, our DFT code and VASP agreed within 0.05 eV on a centre and 1 point on a share nine times in ten, but another choice of orbitals often changes a share by 10 to 60% of itself, and typically moves a centre by 0.1 eV, or by 0.3 for an early metal's d and 0.7 for a metal's p."}, "notes": ["Our DFT code projects the states on free atoms' orbitals, made orthogonal by Löwdin's method, and our own script averages over energy, so counts and shares are approximate.", "A shell's centre is the mean energy of the middle 80% of its filled states, over all its element's atoms, and its marks are the means around their 10% and 90% points. Its count includes its share of the bonds, so a formally empty shell has one too.", "Energies are from the Fermi level, and states are counted down to −12 eV. A shell may have gaps between its marks, so its centre is a mean and needn't be a level. Weight in a distant band can pull a mark far out, and the centre too.", "Densities of states are of both spins, and are converged to about 5%, except beside narrow peaks and in dips. Those at the Fermi level are averaged over about 0.1 eV, so beside a steep edge they take in its tail.", "The rest of the states lies in shells that aren't named, such as most elements' outer s, or in no orbital, as between the atoms. Most metals' empty p shells aren't projected on, so their neighbours' counts and shares take in part of that weight.", "These states are calculated without spin–orbit coupling, which would split Pt 5d.", "The remaining notes are on the crystal's structure and ground state.", "r²SCAN can give a metal moments that are too large, or that the real one lacks, and can choose the wrong order."], "structure": {"cell": {"a": 8.737, "b": 3.872, "c": 7.775, "beta": 116.67}, "sites": [["Ni", "2a", 0, 0, 0], ["Pd", "2c", 0, 0, 0.5], ["Pd", "4i", 0.4985, 0, 0.7551], ["Pt", "4i", 0.247, 0, 0.368], ["Pt", "4i", 0.2516, 0, 0.8789]], "relaxed_in": "r²SCAN", "starting_structure": "a calculated one from the Alexandria database"}, "values": {"filled_shells": {"Ni 3d": {"electrons_per_atom": 8.7, "centre_eV": -2.08, "lower_mark_eV": -4.2, "upper_mark_eV": -0.5}, "Pd 4d": {"electrons_per_atom": 9.2, "centre_eV": -2.9, "lower_mark_eV": -5.4, "upper_mark_eV": -0.6}, "Pt 5d": {"electrons_per_atom": 9.0, "centre_eV": -3.25, "lower_mark_eV": -5.6, "upper_mark_eV": -0.7}}, "states_at_the_fermi_level_per_eV_per_atom": 1.26, "mean_states_per_eV_per_atom_in_ranges_from_the_fermi_level": {"−1.5 to 0 eV": 1.53, "−0.3 to 0 eV": 1.5, "0 to 0.3 eV": 1.07, "0 to 1.5 eV": 0.56}, "shares_at_the_fermi_level_percent": {"Pt 5d": 44, "Pd 4d": 34, "Ni 3d": 16, "the rest": 6}, "states_at_the_fermi_level_per_eV_per_atom_of_its_element": {"Ni 3d": 1.63, "Pd 4d": 1.16, "Pt 5d": 1.11}}, "ground_state": {"method": "r²SCAN", "program": "our DFT code", "energy_above_hull_meV_per_atom": 28, "magnetic_order": "ferromagnetic"}, "notes_on_the_results": {"notes": ["Within 1.5 eV of the Fermi level the density of states, per eV and atom and averaged over about 0.1 eV, is highest (1.63) at −1.15 eV. Within 1.5 eV of the Fermi level it is lowest (0.26) at the upper end of that range."]}, "run_times": {"this_property": ["Our DFT code, r²SCAN single point with density of states, 2 runs (8 atoms, 19×19×19 k-mesh for the density of states, spin-polarised): 4.5 min (11×11×11 k-mesh) and 8.8 min (16×16×16 k-mesh) on 16 vCPUs (AMD EPYC)."]}}